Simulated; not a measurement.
{"formula": "Sr2MnSbO6", "space_group": "I4/m", "property": "electric field gradients and quadrupole couplings", "method": {"name": "r²SCAN+U (U = 1.7 eV on Mn)", "program": "dft", "known_error": "In our tests on 74 crystals, none a known magnet or with a U, 83 quadrupole couplings lay typically 10% from the measured ones, but small ones can be far off, and in four salts with nearly degenerate d orbitals Fe's Mössbauer splittings were mostly 1.6 to 3 times too large."}, "notes": ["The gradients are for atoms at rest. Vzz is the tensor's principal value of largest size. A coupling is the size of eQVzz/h, for the isotope's tabulated quadrupole moment Q (Stone, IAEA, INDC(NDS)-0833, 2021). A site's number counts its element's sites in the structure's order.", "Spin–orbit coupling is left out, which can move the gradients at and beside Sb. In our tests it moved some heavy elements' by next to nothing, and Bi's in Bi₂Se₃ by over half.", "The gradients are those of the magnetic state, whose order, uneven filling of the orbitals or slight distortion can give a site a gradient or an asymmetry that the structure's symmetry forbids. Where it makes a site's atoms differ, the largest is given. An NQR line leaves out the hyperfine field of that order, which would split it.", "The remaining notes are on the crystal's structure and ground state.", "In our tests on oxides, the gap in r²SCAN with a U missed measured ones by 0.5 eV on average, and was about as often too wide as too narrow.", "r²SCAN+U can choose the wrong magnetic order, or give one to a crystal that really has none."], "caution": "The crystal's structure or ground state is in some doubt; see the notes after the results.", "values": {"sites": {"Sr": {"Vzz_1e21_V_per_m2": -3.21, "asymmetry": 0.0, "isotope": "87Sr", "quadrupole_coupling_size_MHz": 23.7, "highest_NQR_line_MHz": 3.94}, "Mn": {"Vzz_1e21_V_per_m2": -2.08, "asymmetry": 0.0, "isotope": "55Mn", "quadrupole_coupling_size_MHz": 16.6, "highest_NQR_line_MHz": 4.97}, "Sb": {"Vzz_1e21_V_per_m2": -10.1, "asymmetry": 0.0, "Vzz_axis": "along c (towards a neighbouring O)", "isotope": "121Sb", "quadrupole_coupling_size_MHz": 132, "highest_NQR_line_MHz": 39.7}, "O1": {"Vzz_1e21_V_per_m2": 9.72, "asymmetry": 0.0, "isotope": "17O", "quadrupole_coupling_size_MHz": 6.01, "highest_NQR_line_MHz": 1.8}, "O2": {"Vzz_1e21_V_per_m2": 10.5, "asymmetry": 0.07, "isotope": "17O", "quadrupole_coupling_size_MHz": 6.47, "highest_NQR_line_MHz": 1.94}}}, "structure": {"cell": {"a": 5.459, "c": 8.385}, "sites": [["Sr", "4d", 0, 0.5, 0.25], ["Mn", "2a", 0, 0, 0], ["Sb", "2b", 0, 0, 0.5], ["O", "4e", 0, 0, 0.2665], ["O", "8h", 0.1999, 0.2915, 0]], "relaxed_in": "r²SCAN+U (U = 1.7 eV on Mn)", "starting_structure": "a calculated one from the Open Quantum Materials Database"}, "ground_state": {"method": "r²SCAN+U", "program": "dft", "energy_above_hull_meV_per_atom": 0, "magnetic_order": "ferromagnetic"}, "notes_on_the_results": {"notes": ["By Löwdin's projections, Sb's p orbital along the axis of Vzz holds 0.60 electrons, and the two across it 0.59 each on average. These counts move charge from anions to cations, so they compare only between sites with like neighbours, and to about 0.03 electron. In our tests an imbalance of under 0.2 electron followed the gradient poorly.", "The remaining notes are on the crystal's structure and ground state.", "The crystal's relaxation began in space group P-1 with 10 atoms in the primitive cell, and ended within 0.03 Å of the higher symmetry of space group I4/m.", "The gap depends on the magnetic order: on the k-points of the final runs in r²SCAN+U, an order with opposed spins at +8.2 meV per Mn has a gap about 0.6 eV wider than the given order's.", "The electrons with a U may settle in several states, and this is the lowest that a search found in this cell."]}, "run_times": {"this_property": ["r²SCAN+U single point with electric field gradients (10 atoms, 8×8×8 k-mesh, spin-polarised): 14 s on 16 vCPUs (AMD EPYC).", "r²SCAN+U single point (10 atoms, 8×8×8 k-mesh, spin-polarised): 16 s on 16 vCPUs (AMD EPYC).", "Together these used 8.0 vCPU-minutes."]}}